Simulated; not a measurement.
{"formula": "WCoPt2", "space_group": "I4/mmm", "property": "electric field gradients and quadrupole couplings", "method": {"name": "r²SCAN", "program": "dft", "known_error": "These runs use the DFT code's usual PAW data, as the ground state did."}, "notes": ["The gradients are for atoms at rest. Vzz is the tensor's principal value of largest size. A coupling is the size of eQVzz/h, for the isotope's tabulated quadrupole moment Q (Stone, IAEA, INDC(NDS)-0833, 2021).", "Spin–orbit coupling is left out, which can move the gradients at and beside W and Pt. In our tests it moved some heavy elements' by next to nothing, and Bi's in Bi₂Se₃ by over half.", "We haven't compared a gradient at W and Pt with measurement, so the known error doesn't cover it.", "The gradients are those of the magnetic state, whose order, uneven filling of the orbitals or slight distortion can give a site a gradient or an asymmetry that the structure's symmetry forbids. Where it makes a site's atoms differ, the largest is given. An NQR line leaves out the hyperfine field of that order, which would split it.", "The remaining notes are on the crystal's structure and ground state.", "r²SCAN puts the magnetic metals Cr, Fe and Co too low in energy beside many of their compounds, so one that has been made can seem unstable, most of all where that element is among its competing phases.", "r²SCAN can give a metal moments that are too large, or that the real one lacks, and can choose the wrong order."], "caution": "Some of these results are doubtful; see the notes after them.", "values": {"sites": {"W": {"Vzz_1e21_V_per_m2": 4.55, "asymmetry": 0.23}, "Co": {"Vzz_1e21_V_per_m2": -3.94, "asymmetry": 0.33, "isotope": "59Co", "quadrupole_coupling_size_MHz": 40.0, "highest_NQR_line_MHz": 8.48}, "Pt": {"Vzz_1e21_V_per_m2": -3.46, "asymmetry": 0.43, "Vzz_axis": "along c"}}}, "structure": {"cell": {"a": 3.802, "c": 7.876}, "sites": [["W", "2a", 0, 0, 0], ["Co", "2b", 0, 0, 0.5], ["Pt", "4d", 0, 0.5, 0.25]], "relaxed_in": "r²SCAN", "starting_structure": "a calculated one from the Alexandria database"}, "ground_state": {"method": "r²SCAN", "program": "dft", "energy_above_hull_meV_per_atom": 105, "magnetic_order": "antiferromagnetic"}, "notes_on_the_results": {"notes": ["By Löwdin's projections in the DFT code, Pt's d orbitals hold 8.86 electrons, and dxy + dx²−y² − (dxz + dyz)/2 − dz² is 0.00, with z along the axis of Vzz. These counts move charge from anions to cations, so they compare only between sites with like neighbours, and to about 0.03 electron. A positive imbalance makes Vzz more positive, but uneven p orbitals, which aren't counted, often outweigh it.", "The gradient at Pt is what is left of large parts that cancel.", "At W and Co, a coarser mesh of k-points may change the gradient by up to a quarter, or by 0.04 × 10²¹ V/m² where it is small.", "The remaining notes are on the crystal's structure and ground state.", "In its magnetic order, a distortion strains the crystal by up to 1.2% and shifts atoms by up to 0.01 Å, which is averaged out in the structure that is given."]}, "run_times": {"this_property": ["r²SCAN single point with electric field gradients (8 atoms, 3,750 k-points, spin-polarised): 1.8 min on 16 vCPUs (AMD EPYC).", "r²SCAN single point with electric field gradients on a coarser k-mesh as a check (8 atoms, 1,728 k-points, spin-polarised): 3.1 min on 16 vCPUs (Intel Xeon).", "r²SCAN single point (8 atoms, 810 k-points, spin-polarised): 31 s on 16 vCPUs (AMD EPYC).", "Together these used 86 vCPU-minutes."]}}